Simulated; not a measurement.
{"formula": "C15H11NO2S6", "space_group": "P-1", "property": "effective masses", "method": {"name": "r²SCAN+rVV10 without spin–orbit coupling or phonons, as the bare bands' conductivity masses, averaged over each edge's carriers at 300 K", "program": "The DFT code and BoltzTraP2 26.3.1"}, "notes": ["A carrier's mass is the harmonic mean over directions.", "The distance to the next band is the least at one k-point, among the states within 0.1 eV of the edge.", "Coordinates of k are in the reciprocal axes of the conventional cell."], "caution": "Some of these results are doubtful; see the notes after them.", "structure": {"cell": {"a": 8.15, "b": 10.377, "c": 11.445, "alpha": 63.5, "beta": 87.96, "gamma": 72.67}, "sites": [["C", "2i", 0.0093, 0.1732, 0.0608], ["C", "2i", 0.1097, 0.3172, 0.1902], ["C", "2i", 0.1203, 0.2051, 0.7897], ["C", "2i", 0.1475, 0.1506, 0.6973], ["C", "2i", 0.19, 0.1658, 0.0194], ["C", "2i", 0.2161, 0.1162, 0.9132], ["C", "2i", 0.2118, 0.3707, 0.0968], ["C", "2i", 0.2323, 0.8871, 0.4929], ["C", "2i", 0.2702, 0.4433, 0.2744], ["C", "2i", 0.2729, 0.6801, 0.4556], ["C", "2i", 0.3025, 0.5256, 0.3302], ["C", "2i", 0.3346, 0.9768, 0.9367], ["C", "2i", 0.3514, 0.9322, 0.8381], ["C", "2i", 0.3599, 0.7404, 0.3537], ["C", "2i", 0.4014, 0.8951, 0.4362], ["H", "2i", -0.0027, 0.0591, 0.1036], ["H", "2i", 0.0265, 0.3153, 0.7646], ["H", "2i", 0.0885, 0.7522, 0.0239], ["H", "2i", 0.0743, 0.2182, 0.6006], ["H", "2i", 0.1234, 0.9658, 0.4169], ["H", "2i", 0.2242, 0.9129, 0.5758], ["H", "2i", 0.2875, 0.0874, 0.1038], ["H", "2i", 0.4116, 0.9024, 0.0311], ["H", "2i", 0.4103, 1.0092, 0.3987], ["H", "2i", 0.4415, 0.8228, 0.8554], ["H", "2i", 0.5114, 0.8137, 0.5101], ["O", "2i", 0.2204, 0.7355, 0.5425], ["O", "2i", 0.4132, 0.8622, 0.3256], ["N", "2i", 0.2602, 0.0165, 0.7196], ["S", "2i", 0.0469, 0.7639, 0.8127], ["S", "2i", 0.1417, 0.3242, 0.3384], ["S", "2i", 0.2284, 0.5151, 0.4788], ["S", "2i", 0.224, 0.3522, 0.953], ["S", "2i", 0.3633, 0.4409, 0.135], ["S", "2i", 0.4289, 0.645, 0.2589]], "relaxed_in": "r²SCAN+rVV10", "starting_structure": "a measured one from the Crystallography Open Database"}, "values": {"electron_mass_mₑ": 9.2, "electron_masses_by_direction_mₑ": {"at 12° from [10−1]": 5.1, "at 10° from [110]": 10, "at 18° from [1−11]": 32}, "electron_density_of_states_mass_mₑ": 9.1, "effective_density_of_conduction_states_at_300_K_per_cm3": 6.9e+20, "conduction_bottom_at": "zone-boundary point k = (0.5, 0.5, 0)", "distance_to_the_next_conduction_band_eV": 0.0, "hole_mass_mₑ": 6.3, "hole_masses_by_direction_mₑ": {"at 26° from [110]": 4.0, "at 17° from [10−1]": 6.8, "at 20° from the normal to the ac plane": 13}, "hole_density_of_states_mass_mₑ": 6.2, "effective_density_of_valence_states_at_300_K_per_cm3": 3.8e+20, "valence_top_at": "near k = (0.11, 0.4, −0.28)", "distance_to_the_next_valence_band_eV": 0.1}, "ground_state": {"method": "r²SCAN+rVV10", "program": "dft", "energy_above_hull_meV_per_atom": 306, "magnetic_order": "none"}, "notes_on_the_results": {"notes": ["HSE06 puts the conduction bottom at zone-boundary point k = (0, 0, 0.5), so the electrons' masses may differ from these.", "The remaining notes are on the crystal's structure and ground state.", "Its volume ends 6% smaller than in the measured structure from which it began. The calculation leaves out thermal and zero-point expansion.", "In our tests on crystals of molecules, so narrow a gap in r²SCAN+rVV10 was typically 25 to 40% narrower than HSE06's, which may itself be too narrow."], "on_the_method": {"known_error": "We have no test on crystals of molecules or on bands as narrow as its electrons' and holes', whose masses depend strongly on the functional, and whose real carriers often hop as small polarons."}}, "run_times": {"this_property": ["r²SCAN+rVV10 single point with band energies, 6 runs (70 atoms, 12 k-points): from 16 s (bands at 1 k-point) to 4.0 min (bands at 277 k-points) on 16 vCPUs (Intel Xeon), summing to 11 min.", "BoltzTraP2, band interpolation and Boltzmann transport (70 atoms, 7 bands, 385 irreducible k-points): 3 s on 4 vCPUs (AMD EPYC).", "Together these used 3.0 vCPU-hours."]}}